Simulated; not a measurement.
{"formula": "Ba2PtZrO6", "space_group": "Fm-3m", "property": "point defect", "of": {"defect": "Ba vacancy"}, "method": {"name": "r²SCAN supercell at one k-point, searched from several starting structures in PBEsol, corrected for its size, and set against HSE06's band edges", "program": "VASP 6.6.1, with our DFT code for the band edges and the permittivity, and pydefect 0.10.1 for the correction", "known_error": "This sort of defect wasn't checked systematically, but donors' levels deeper than 0.1 eV were 0.4 eV from measured ones on average, and anion vacancies' 0.6 eV, and localised holes were up to 0.8 eV too deep; formation energies were 0.5 eV off for Schottky and Frenkel pairs, nearly all in halides, and a like calculation of neutral oxygen vacancies was 0.8 eV off."}, "notes": ["At a charge of 0 or above, the vacancy's holes can bond the anions around it in many ways. So further starting structures brought those anions together, or moved one towards the empty site. The most promising new structures, if any, were also relaxed in r²SCAN, and count where it finds them clearly lower. A still lower one isn't ruled out.", "In such a compound of Pt, HSE06's gap may be too wide as well as too narrow, and the levels' depths err with it. The edges' error also passes into the formation energies of charged states, and of those with a shallow or localised carrier.", "The remaining notes are on the crystal's structure and ground state.", "In our tests on compounds of Rh, Ir, Pd, Pt or Au with oxygen or a halogen, the gap in r²SCAN was typically 30 to 50% narrower than HSE06's, which may itself be too wide.", "With spin–orbit coupling a gap in r²SCAN is usually too narrow, so it needn't be nearer the real one than the gap without."], "caution": "Some of these results are doubtful; see the notes after them.", "structure": {"cell": {"a": 8.211}, "sites": [["Ba", "8c", 0.25, 0.25, 0.25], ["Pt", "4a", 0, 0, 0], ["Zr", "4b", 0.5, 0.5, 0.5], ["O", "24e", 0.2464, 0, 0]], "relaxed_in": "r²SCAN", "starting_structure": "a calculated one from the Alexandria database"}, "values": {"host_band_gap_eV": 3.31, "stable_charges": [0, -1, -2], "further_charges_may_be_stable": true, "transition_levels": [{"charges": "0/-1", "above_valence_band_eV": null, "below_conduction_band_eV": null}, {"charges": "-1/-2", "above_valence_band_eV": 0.49, "below_conduction_band_eV": 2.82}], "formation_energy_with_fermi_level_at_valence_band_top_eV": {"0": null, "-1": 4.09, "-2": 4.58}, "formation_energy_with_fermi_level_in_mid_gap_eV": 1.26, "growth_for_these_energies": {"favours_the_defect": "most", "chemical_potentials_from_elements_at_0_K_eV": {"Ba": -5.58}, "in_equilibrium_with": ["O₂ gas at 1000 K and 1 bar", "elemental Pt", "solid BaZrO₃ from the Materials Project"]}, "opposite_growth": {"chemical_potentials_from_elements_at_0_K_eV": {"Ba": -4.24}, "in_equilibrium_with": ["solid BaZrO₃ from the Materials Project", "solid Ba₄Pt₃O₉ from the Materials Project"], "adds_to_formation_energy_eV": 1.34}, "unpaired_electrons": {"-1": 1, "-2": 0}}, "ground_state": {"method": "r²SCAN", "program": "our DFT code", "energy_above_hull_meV_per_atom": 0, "magnetic_order": "none"}, "notes_on_the_results": {"notes": ["Charges from +2 to −2 were calculated, in a supercell of 60 atoms whose images lie 10.1 Å apart. There, at one mean-value k-point, away from Γ, VASP relaxed 19 defect structures with PBEsol, and then, with r²SCAN, the best at each charge that the defect held. A relaxation stops, often at its first step in the second functional, once it is predicted to gain under 4 meV more in the first or 8 meV in the second, and that gain is counted. One that runs out of steps may have up to 50 meV left. The size correction (after Kumagai and Oba) uses a static permittivity of 19.7.", "Aligned by the mean electrostatic potential, HSE06's valence-band top lies 0.90 eV below r²SCAN's, and its conduction-band bottom 0.47 eV above r²SCAN's, whose gap is 1.95 eV with the supercell's settings. These values leave out spin–orbit coupling, which narrows the ground state's gap by 0.12 eV. Unless it is said below, a deep level stays put while those edges move, so its depth changes by that edge's shift.", "The level (0/−1) isn't given: a further hole may well be held like the one before it, but this method can't show how deeply. At the level (−1/−2) the hole is localised on a single Pt (one with 6 O neighbours), though it is at the point of spreading. Its energy is taken from the orbital that it empties, in the distorted cell with that orbital filled, since r²SCAN would spread it out, and moves with the valence-band top from r²SCAN to HSE06. In our tests holes that spread this far over their neighbours came out 0.2 to 0.3 eV too deep in a cell of the usual size. It isn't known whether the defect can turn positive.", "At a charge of −2, its 12 nearest O (at first 2.90 Å away) move about 0.1 Å outwards. At a charge of −1 the defect has the localised hole. 41% of its orbital is on one Pt, with 28% in all on three O nearby. The Pt's 6 bonds to O, of 2.03 Å, shorten by between 0.00 and 0.05 Å.", "The following capture's numbers are only for information, and aren't settled, since the carrier is loosely trapped, and in GaN such a one's emission came out 0.8 eV too low. At a charge of −1 the defect can capture an electron from the conduction-band bottom, which frees 2.82 eV. The atoms then move, by 1.1 amu^½ Å in mass-weighted distance, and give 0.59 eV to phonons, so the emission peaks at 2.23 eV. Of that relaxation, 0.29 eV is the correction for the cell's size, mostly for the ions' polarisation beyond it. The motion and its forces are only those within the cell. By the forces that set off that motion, the phonons' mean energy is 78 meV, and so the Huang–Rhys factor is 7.6. That makes the band 0.51 eV wide at half its height in the cold, and 0.53 eV at 300 K. The two states' parabolas cross 2.1 eV up, which is the classical barrier to capture without light. Any error in HSE06's gap passes into these energies.", "By this method a hole also traps itself in the perfect crystal, by perhaps 0.27 eV, so no more than the rest of its depth binds it to the defect.", "These numbers aren't settled, and are only for information. With the Fermi level at the valence-band top, the formation energy came out at 4.00 eV or less at a charge of 0. A bound isn't a run's energy, but that of the next charge with a weakly bound carrier added.", "O₂ is taken as no richer than at 1000 K and 1 bar, and all else is at 0 K. With the Fermi level less than 1.02 eV below the conduction-band bottom its energy is below zero, so it would form until it had pushed the Fermi level back."]}, "run_times": {"this_property": ["Our DFT code, HSE06 single point (10 atoms, 4×4×4 k-mesh): 10 s on 16 vCPUs (AMD EPYC).", "Our DFT code, r²SCAN single point with band energies (10 atoms, 5×5×5 k-mesh, bands at 4 k-points): 10 s on 4 vCPUs (Intel Xeon).", "Our DFT code, r²SCAN DFPT Γ-point phonons, permittivity and Born charges with their ground state (10 atoms, 5×5×5 k-mesh, further k-points of its own for the field's response): 25 s on 16 vCPUs (AMD EPYC).", "pydefect, finite-size charge corrections, 21 runs: 1 to 3 s each on 4 vCPUs (AMD EPYC), summing to 45 s.", "Its runs, timed or not, include those on the perfect crystal, and any on an element, but not those behind its hull of competing phases."]}}